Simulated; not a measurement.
{"step": "Si–H + H on an anion → bare Si + H₂, in a cell of charge +1", "site": "a dangling bond on Si, backed by one Ge, one O and one Si", "place": "0.7 Å into the Si₀.₅Ge₀.₅ from interface 1, the upper (001) face of Si₀.₅Ge₀.₅ under SiO₂", "stack": "HfO₂/SiO₂ on Si₀.₅Ge₀.₅(001)", "series": ["H that takes the H off one passivated site (at H102, a dangling bond on Si, backed by one Ge, one O and one Si) in a stack of HfO₂/SiO₂ on Si₀.₅Ge₀.₅(001), by that H", "the step X–H + H on an anion → bare X + H₂, in a cell of charge +1 (X is the site's own atom), at the dangling bonds in a stack of HfO₂/SiO₂ on Si₀.₅Ge₀.₅(001)", "X–H + H on an anion → bare X + H₂, in a cell of charge +1 (X is the site's own atom), at the dangling bond that H102 leaves in a stack of HfO₂/SiO₂ on Si(001), and in stacks of the same bonding, by the channel's share of Ge"], "model": "The clean cell has 289 atoms and is 10.9 × 10.9 Å in the plane. It repeats 16 Å of Si₀.₅Ge₀.₅, 6 Å of amorphous SiO₂, 10 Å of amorphous HfO₂ and 6 Å of amorphous SiO₂, with no vacuum. The cell is a periodic stack of 16 Å of Si₀.₅Ge₀.₅(001), at Si's r²SCAN lattice in the plane, and 10 Å of amorphous HfO₂, of about 9.5 g/cm³, with 6 Å of amorphous SiO₂ between them on each side. The alloy is ordered, and its outermost plane on each face is all Si. The channel's two faces have 24 Si–O and 4 Si–H bonds, and 2 Si–Si between their own atoms. The film has just enough oxygen to close every shell. The learned potentials NEP89 and PET-MAD melted the film and cooled it over about 160 ps, with restraints that kept the faces' chosen bonds, the layers and a small dipole, and kept it from crystallising. It was chosen from several such quenches for a clean gap and a weak field in the channel, in r²SCAN, as HfO₂/SiO₂ on Si(001), whose elements were then changed. r²SCAN made and undid 12 defects in it, to let it settle, and relaxed its atoms and its period. A real interface has many local structures, and this is only one model.", "method": "Plane-wave PAW DFT in our DFT code, with waves that fade out about a cutoff of 510 eV and end at 561, the one k-point (¼, ¼, ¼) and 0.01 eV of Gaussian smearing. A model of springs sketched routes for this step, with its possible partners and the sides from which they meet. A learned potential followed those, and proposed 4 routes. The meta-GGA r²SCAN took a single point at each one's top, and relaxed the ends of the lowest 2, with all atoms free in a fixed lattice. It ran a climbing-image nudged elastic band of five inner images on 2 of them, and the one with about the lowest top is given, with a preference for the named bonds and for low ends. The screened hybrid HSE06 then relaxed that route's ends and band again. The values in the double range-separated hybrid HISS are single points on HSE06's structures. A charge's periodic images are removed by this study's own solution of Komsa and Pasquarello's model for layered dielectrics. A band edge is the bulk's in the same functional, lined up by the potential in its layer. Every functional's start, top and end were solved with a search for lower electronic states. This is one step at one site of one model, and another mechanism can be lower. The energies have no vibrations, tunnelling or temperature.", "known_errors": "Against 10 measured activation energies of H₂'s reaction with dangling bonds and of the H's loss, with zero-point terms, HSE06 was 0.35 eV off on average (16% of their size). That missed our marks, but beat predicting no change between like cases. The others' mean misses were: HISS 0.36 eV (17%), r²SCAN 0.39 eV (18%). At the Si and Ge of a channel, its barriers counted from H₂ in the gas were on average 0.33 eV too low (21%), and its energies to free an H atom 0.48 eV too high (18%). Some of the measured barriers count from H₂ dissolved in the oxide, which could move that first error by 0.1 eV (6%) either way. Those are all in Si, SiGe, SiC or SiO₂, and no other material's, passivant's or step's energy was checked. This stack's HSE06 barrier for holes from amorphous HfO₂ into amorphous SiO₂, as a mean over its interfaces, is 0.54 eV (53%) under the median of 2 laboratories' measurements. This stack's HSE06 barrier for electrons from Si₀.₅Ge₀.₅ into amorphous SiO₂, as a mean over its interfaces, is 0.75 eV (24%) under one laboratory's measurement. In 162 cases drawn at random, a wider search from another seed found a top over 0.1 eV lower in r²SCAN for 11, by up to 1.05 eV (65% of its barrier). In 124 cases, VASP's r²SCAN barrier on the same structures differed by 0.01 eV on average (0.9%). A site alone was relaxed once from the clean stack's structure, with no search for lower forms. ", "conventions": "The reaction energy is the end's less the start's. Each is this route's own local minimum, with the reactants or the products side by side, and their lowest form can lie well under it. Atoms keep their numbers in the clean stack, but for added ones and the site's own H, which follow those, and z runs across the layers. Each near atom is given in one periodic image, so a bond may cross the cell's edge. An IAO charge is an atom's charge in our DFT code's intrinsic atomic orbitals. This thin cell's gap is wider than the bulk's, so it can hold a carrier on atoms that it would leave in a thick layer.", "bonds_in_HSE06": {"broken": ["Si91–H290", "O129–H291"], "formed": ["H290–H291"]}, "barrier_eV": {"HSE06": 0.26, "HISS": 0.33, "r²SCAN": 0.18}, "reverse_barrier_eV": {"HSE06": 0.22, "HISS": 0.22, "r²SCAN": 0.28}, "reaction_energy_eV": {"HSE06": 0.04, "HISS": 0.11, "r²SCAN": -0.1}, "eV over the neutral dangling bond alone, H₂ in the gas and a hole at the valence edge of Si₀.₅Ge₀.₅": {"start": {"HSE06": 0.06, "HISS": -0.11, "r²SCAN": 0.38}, "top": {"HSE06": 0.32, "HISS": 0.22, "r²SCAN": 0.57}, "end": {"HSE06": 0.1, "HISS": 0.0, "r²SCAN": 0.29}}, "agreement_of_the_functionals": {"spread_of_the_barrier": "0.15 eV, or 58% of HSE06's barrier", "all_give_the_reaction_energy_one_sign": false}, "paths": {"HSE06": {"distance_along_it_angstrom": [0.0, 0.52, 1.04, 1.72, 2.14, 2.78, 3.19], "uncorrected_energy_eV": [0.0, 0.28, 0.21, 0.17, 0.14, 0.13, 0.12], "lengths_angstrom": {"Si91–H290": [1.52, 1.67, 1.92, 2.27, 2.49, 2.81, 2.97], "O129–H291": [1.01, 1.42, 1.86, 2.2, 2.39, 2.69, 2.94], "H290–H291": [1.31, 0.88, 0.78, 0.76, 0.75, 0.75, 0.75]}}, "r²SCAN": {"distance_along_it_angstrom": [0.0, 0.49, 1.09, 1.72, 2.26, 2.83, 3.21], "uncorrected_energy_eV": [0.0, 0.2, 0.13, 0.07, 0.03, 0.0, -0.01], "lengths_angstrom": {"Si91–H290": [1.53, 1.68, 1.95, 2.29, 2.54, 2.87, 3.1], "O129–H291": [1.03, 1.43, 1.91, 2.23, 2.52, 2.76, 2.92], "H290–H291": [1.28, 0.88, 0.78, 0.76, 0.75, 0.75, 0.74]}}}, "hydrogen's_vibrations_in_r²SCAN": {"moving_atoms_with_all_others_held": ["H290", "H291"], "harmonic_modes_per_cm": {"start": [669, 752, 1106, 1354, 1908, 2509], "top": [139, 545, 939, 1136, 1494, 2461], "end": [148, 199, 262, 299, 417, 4378]}, "note": "The top's unstable mode needs atoms that are held here, so it isn't among these, and the top's zero-point term keeps a mode too many.", "zero_point_energy_to_add_eV": {"barrier": {"H": -0.098, "D": -0.069}, "reverse_barrier": {"H": 0.063, "D": 0.044}, "reaction_energy": {"H": -0.161, "D": -0.114}}}, "rates": {"about": "Estimates as (kT/h) exp(−barrier/kT), with any zero-point term above, and with no entropy or tunnelling. They are for atoms that already lie as at that end, so the supply of a reactant isn't in them. A barrier under 0.15 eV has none, nor has a path with no top between its ends, or an end that is held or that lies over a dip. The isotope ratio is from the harmonic partition functions of the modes above. An error of 0.1 eV is a factor of 18 at 125 °C, and of 6 at 400 °C.", "forward at 125 °C": {"log10_per_second": {"HSE06": 10.9, "HISS": 10.0}, "spread_in_decades": 0.9, "rate_over_that_with_D_for_every_moving_H": 1.8}, "forward at 400 °C": {"log10_per_second": {"HSE06": 11.9, "HISS": 11.4}, "spread_in_decades": 0.5, "rate_over_that_with_D_for_every_moving_H": 1.3}, "reverse at 125 °C": {"log10_per_second": {"HSE06": 9.3, "HISS": 9.3, "r²SCAN": 8.6}, "spread_in_decades": 0.7, "rate_over_that_with_D_for_every_moving_H": 1.1}, "reverse at 400 °C": {"log10_per_second": {"HSE06": 11.0, "HISS": 11.0, "r²SCAN": 10.6}, "spread_in_decades": 0.4, "rate_over_that_with_D_for_every_moving_H": 1.2}}, "electrons_in_HSE06": {"gap of Si₀.₅Ge₀.₅, eV": 0.74, "start": {"iao_charges": {"H290": -0.16, "H291": 0.38, "Si91": 0.69, "O129": -0.75}}, "top": {"iao_charges": {"H290": -0.05, "H291": 0.23, "Si91": 0.8, "O129": -0.86}}, "end": {"iao_charges": {"H290": -0.02, "H291": 0.03, "Si91": 0.85, "O129": -0.93}, "localised orbitals over the valence edge of Si₀.₅Ge₀.₅": [{"eV": 0.45, "spin": "both", "filling": 0.0, "largest_shares": {"Si91": 0.36, "Si88": 0.06}}]}}, "ends_in_HSE06": {"start": [{"atom": "H290", "bonds_angstrom": {"Si91": 1.522}}, {"atom": "H291", "bonds_angstrom": {"O129": 1.014}}, {"atom": "Si91", "bonds_angstrom": {"H290": 1.522, "O97": 1.655, "Si88": 2.313, "Ge81": 2.328}, "bond_angles_degrees": [105.2, 105.7, 107.2, 109.6, 111.2, 117.2]}, {"atom": "O129", "bonds_angstrom": {"H291": 1.014, "Si175": 1.752, "Si217": 1.76}, "bond_angles_degrees": [106.0, 106.0, 144.0]}], "end": [{"atom": "H290", "bonds_angstrom": {"H291": 0.746}}, {"atom": "H291", "bonds_angstrom": {"H290": 0.746}}, {"atom": "Si91", "bonds_angstrom": {"O97": 1.61, "Si88": 2.293, "Ge81": 2.307}, "bond_angles_degrees": [114.5, 115.0, 123.4]}, {"atom": "O129", "bonds_angstrom": {"Si175": 1.628, "Si217": 1.64}, "bond_angles_degrees": [142.6]}]}, "near_atoms_in_HSE06_angstrom": {"start": {"H291": [-0.26, 0.04, 0.36], "H290": [0.56, -0.03, -0.67], "O129": [-0.77, 0.06, 1.23], "Si91": [-0.17, -0.68, -1.83], "O97": [-1.23, -1.74, -1.12], "Si217": [-0.44, -1.47, 2.02], "Si175": [-1.2, 1.74, 1.5], "O272": [0.98, -1.91, 1.39], "O205": [0.25, 2.41, 1.52], "O107": [-2.05, 2.16, 0.21], "Si88": [-1.35, 0.98, -2.92], "O237": [-1.77, -2.35, 1.77], "Si96": [-2.77, 1.97, -1.29], "O221": [-0.3, -1.08, 3.53], "O103": [2.38, 2.83, -0.03], "Si119": [2.52, -2.52, 1.25], "Ge81": [1.46, -1.81, -3.05], "Si275": [1.21, 3.55, 0.84], "O242": [-1.96, 1.81, 2.92], "O101": [2.96, -2.56, -0.3], "Si94": [-2.34, -2.9, -1.55], "Si90": [2.51, -3.36, -1.66], "Si92": [3.14, 2.94, -1.51], "Ge84": [4.08, 1.02, -2.65], "O106": [5.0, -0.43, 0.05], "Si80": [-2.74, -0.4, -4.23], "Ge73": [0.02, -3.23, -4.34]}, "top, those over 0.1 Å from the start": {"H291": [0.0, 0.0, 0.0], "Si91": [-0.25, -0.73, -1.9]}, "end, those over 0.1 Å from the start": {"H291": [1.82, 0.49, 0.04], "H290": [2.05, -0.03, -0.44], "O129": [-0.86, 0.03, 1.17], "Si91": [-0.33, -0.82, -2.02], "O97": [-1.3, -1.82, -1.22], "Si217": [-0.48, -1.38, 1.9], "Si175": [-1.16, 1.6, 1.47], "Si94": [-2.45, -2.99, -1.56]}}, "other_routes_in_r²SCAN": ["Its top lies 0.15 eV over the given one's."], "run_times": ["r²SCAN relaxation in our DFT code (289 atoms): 192 s on 16 vCPUs (AMD EPYC).", "r²SCAN single point with a search for lower states in our DFT code, 5 runs (288 to 290 atoms): 266 to 468 s each on 32 vCPUs (AMD EPYC, Intel Xeon).", "sketches of the reaction's routes from a model of springs: 4 s on 2 vCPUs (Intel Xeon).", "searches for saddles and their ends with a learned potential, and not DFT (290 atoms): 38 s on one shared H100.", "r²SCAN single point in our DFT code, 4 runs (290 atoms): 102 to 249 s each on 16 vCPUs (AMD EPYC, Intel Xeon).", "r²SCAN relaxation of a reaction's end in our DFT code, 4 runs (290 atoms): 337 to 897 s each on 16 vCPUs (AMD EPYC, Intel Xeon).", "r²SCAN elastic band in our DFT code, 2 runs (290 atoms): 948 to 1,013 s each on 32 vCPUs (AMD EPYC).", "r²SCAN relaxation of a reaction's end in our DFT code (288 atoms): 385 s on 32 vCPUs (Intel Xeon).", "HSE06 relaxation in our DFT code (289 atoms): 46 s on one H200.", "HSE06 single point with a search for lower states in our DFT code (289 atoms): 80 s on one H200.", "HSE06 relaxation of a reaction's end in our DFT code, 3 runs (288 to 290 atoms): 732 to 1,585 s each on 32 vCPUs (Intel Xeon).", "HSE06 elastic band in our DFT code (290 atoms): 227 s on one H100.", "HSE06 single point with a search for lower states in our DFT code, 3 runs (290 atoms): 85 to 91 s each on one H100.", "HSE06 single point with a search for lower states in our DFT code (288 atoms): 1,108 s on 60 vCPUs (AMD EPYC).", "HISS single point with a search for lower states in our DFT code, 3 runs (290 atoms): 103 to 104 s each on one H100.", "HISS single point with a search for lower states in our DFT code (289 atoms): 98 s on one H200.", "HISS single point with a search for lower states in our DFT code (288 atoms): 4,106 s on 60 vCPUs (Intel Xeon).", "r²SCAN displacements of hydrogen in our DFT code, 3 runs (290 atoms): 716 to 818 s each on 16 vCPUs (AMD EPYC)."]}